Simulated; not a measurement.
{"formula": "CaFe2Br8", "space_group": "C2/m", "property": "orbital make-up of the electronic states", "method": {"name": "r²SCAN+U+rVV10 (U = 2.5 eV on Fe), with Löwdin's projections of the states", "program": "our DFT code", "known_error": "In our tests on eleven compounds of Cr to Ni, VASP's U, which acts on other orbitals than our DFT code's, gave the d states 1 to 9 points more of the valence edge, in one made the lowest empty state another band's, and moved the d states' centre up by up to 0.4 eV and the anion's p down by up to 0.6 in the five where those were compared, while another choice of orbitals often changes a share by 10 to 60% of itself."}, "notes": ["Our DFT code projects the states on free atoms' orbitals, made orthogonal by Löwdin's method, and our own script averages over energy, so counts and shares are approximate.", "A shell's centre is the mean energy of the middle 80% of its filled states, over all its element's atoms, and its marks are the means around their 10% and 90% points. Its count includes its share of the bonds, so a formally empty shell has one too.", "Energies are from the valence-band top, and states are counted down to −12 eV, or −17 for Br 4p. A shell may have gaps between its marks, so its centre is a mean and needn't be a level. Weight in a distant band can pull a mark far out, and the centre too.", "The U lowers the filled states of the shell that it acts on and raises the empty ones, so these figures depend on its size.", "The shares of the highest filled and the lowest empty state are means over any states that are degenerate with them. Those within 0.3 eV can differ, since a flatter band nearby can outweigh that state.", "The rest of the states lies in shells that aren't named, such as most elements' outer s, or in no orbital, as between the atoms. Most metals' empty p shells aren't projected on, so their neighbours' counts and shares take in part of that weight.", "The empty d shell of Ca is projected on for the shares, and not for the counts.", "The d shell of Ca is wide enough to take in part of the neighbours' states, so its weight in the filled states can be too high.", "These states are calculated without spin–orbit coupling, which would split Br 4p.", "The remaining notes are on the crystal's structure and ground state.", "In our tests on five chlorides and bromides, the gap in r²SCAN with a U was up to 1.5 eV too narrow.", "r²SCAN+U+rVV10 can choose the wrong magnetic order, or give one to a crystal that really has none."], "caution": "The crystal's structure or ground state is in some doubt; see the notes after the results.", "values": {"filled_shells": {"Fe 3d": {"electrons_per_atom": 5.9, "centre_eV": -5.37, "lower_mark_eV": -6.1, "upper_mark_eV": -1.4}, "Br 4p": {"electrons_per_atom": 5.5, "centre_eV": -1.4, "lower_mark_eV": -3.0, "upper_mark_eV": -0.3}}, "shares_within_0.3_eV_of_the_valence_band_top_percent": {"Br 4p": 95, "Fe 3d": 4, "the rest": 1}, "shares_within_0.3_eV_of_the_conduction_band_bottom_percent": {"Fe 3d": 77, "Br 4p": 20, "Ca 3d": 1, "the rest": 2}, "shares_of_the_highest_filled_state_percent": {"Br 4p": 97, "Fe 3d": 2, "Ca 3d": 1}, "shares_of_the_lowest_empty_state_percent": {"Fe 3d": 73, "Br 4p": 19, "Ca 3d": 5, "the rest": 3}}, "structure": {"cell": {"a": 13.808, "b": 7.906, "c": 6.567, "beta": 95.28}, "sites": [["Ca", "2a", 0, 0, 0], ["Fe", "4i", 0.1806, 0, 0.6291], ["Br", "4i", 0.1785, 0, 0.2676], ["Br", "4i", 0.3407, 0, 0.7613], ["Br", "8j", 0.0926, 0.2363, 0.7434]], "relaxed_in": "r²SCAN+U+rVV10 (U = 2.5 eV on Fe)", "starting_structure": "a calculated one from the Alexandria database"}, "ground_state": {"method": "r²SCAN+U+rVV10", "program": "our DFT code", "energy_above_hull_meV_per_atom": 46, "magnetic_order": "antiferromagnetic"}, "notes_on_the_results": {"notes": ["The remaining notes are on the crystal's structure and ground state.", "The crystal's relaxation moved far from the starting structure."]}, "run_times": {"this_property": ["Our DFT code, r²SCAN+U+rVV10 single point with density of states, 2 runs (22 atoms, 48 k-points, 252-point k-mesh for the density of states, spin-polarised): 72 to 76 s each on 16 vCPUs (AMD EPYC).", "Of these, the runs added for the analysis of the shells (methods run: r²SCAN+U+rVV10) used 19 vCPU-minutes.", "Of these, the runs added for the analysis of the band edges (methods run: r²SCAN+U+rVV10) used 20 vCPU-minutes.", "A calculation may also rest on runs that weren't added for it."]}}